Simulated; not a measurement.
{"formula": "Cs2MnNbSe4", "space_group": "Fddd", "property": "relaxed structure and formation energy", "method": {"name": "r²SCAN+rVV10", "program": "dft"}, "notes": ["A learned potential took the relaxation's first steps, and DFT finished it. No distortion of lower symmetry was looked for, except any that an order of spins or orbitals brings, so the crystal may be unstable against one.", "The hull is built from a list of measured and predicted phases of these elements, in the same method. Most of those were relaxed by a learned potential and then loosely by DFT, which in a few left the potential's cell as it was.", "In our tests the cohesive energies of 22 transition metals missed by 0.4 eV per atom on average, and a compound carries its elements' errors in proportion.", "Our list of phases has no other structure of this formula, so none was compared.", "Without a U, the gap in r²SCAN+rVV10 of a compound with moments on an open d shell can be several times too narrow.", "r²SCAN+rVV10 can choose the wrong magnetic order, or give one to a crystal that really has none."], "caution": "Some of these results are doubtful; see the notes after them.", "values": {"formation_energy_eV_per_atom": -1.213, "energy_above_hull_meV_per_atom": 72, "cohesive_energy_eV_per_atom": 4.04, "band_gap_eV": 0.46, "gap_is_direct": false, "least_direct_gap_eV": 0.66, "density_g_per_cm3": 4.45, "volume_Å3_per_atom": 34.02, "magnetic_order": "ferrimagnetic", "kind_of_order_is_decided_in_this_method": false, "net_moment_μB_per_formula_unit": 4.0, "dimensions_of_bonding": 3, "is_polar": false, "nearest_neighbours_Å": {"Nb–Se": 2.45, "Mn–Se": 2.51, "Cs–Se": 3.66}, "neighbours": {"Cs": "8 Se at 3.66 to 3.92 Å", "Mn": "4 Se at 2.51 Å and 2 Nb at 2.93 Å [MnSe₄ tetrahedron, angles 106 to 112°]", "Nb": "4 Se at 2.45 Å and 2 Mn at 2.93 Å [NbSe₄ tetrahedron]", "Se": "1 Nb at 2.45 Å, 1 Mn at 2.51 Å (Nb–Se–Mn 72°) and 4 Cs at 3.66 to 3.92 Å"}, "lowest_mixture_of_other_formulas": [{"formula": "Cs2Mn3Se4", "space_group": "Ibam", "share_of_atoms": 0.375, "formation_energy_eV_per_atom": -1.233, "structure_is_from": "the Materials Project"}, {"formula": "Cs3NbSe4", "space_group": "Pnma", "share_of_atoms": 0.333, "formation_energy_eV_per_atom": -1.396}, {"formula": "CsNb2Se4", "space_group": "Pbcm", "share_of_atoms": 0.292, "formation_energy_eV_per_atom": -1.226, "structure_is_by_analogy": true}], "energy_above_that_mixture_meV_per_atom": 72}, "structure": {"origin_choice": 2, "cell": {"a": 5.864, "b": 14.604, "c": 25.425}, "sites": [["Cs", "16g", 0.125, 0.125, 0.4468], ["Mn", "8a", 0.125, 0.125, 0.125], ["Nb", "8b", 0.125, 0.125, 0.625], ["Se", "32h", 0.116, 0.2771, 0.9302]], "relaxed_in": "r²SCAN+rVV10", "before_relaxation": {"source": "a calculated one from the Alexandria database", "space_group": "Fddd", "origin_choice": 2, "cell": {"a": 5.858, "b": 15.092, "c": 26.416}, "sites": [["Cs", "16g", 0.125, 0.125, 0.4486], ["Mn", "8a", 0.125, 0.125, 0.125], ["Nb", "8b", 0.125, 0.125, 0.625], ["Se", "32h", 0.1187, 0.2799, 0.9284]]}}, "notes_on_the_results": {"notes": ["Through its 4 Se, Mn shares edges with 2 Nb. Through its 4 Se, Nb shares edges with 2 Mn. That count leaves out Cs.", "The formation energy is relative to bcc Cs, antiferromagnetic δ-Mn (lower in r²SCAN+rVV10 than its usual form), bcc Nb and trigonal Se.", "The magnetic order is undecided, since the lowest states are too close to rank with confidence.", "The gap depends on the order: in r²SCAN+rVV10 and on the same k-points, another state, with opposed spins and no net moment, has a gap that is 0.08 eV wider.", "The band gap is indirect, from a point near k = (0.53, 0, 0) to the zone-boundary point k = (0, 1, 0). Both edges of the gap belong to the minority spin. The least direct gap within one spin lies at a point near k = (0.53, 0, 0). Here k is in the reciprocal axes of the conventional cell."], "on_the_method": {"known_error": "On compounds with a large volume per atom in our tests, it missed measured formation enthalpies by 0.06 eV per atom and volumes by 1.7% on average. Its competing phases and elements may have used any of our builds. Put on one zero, their energies agreed within 0.13 meV per atom in nine of ten, but about one magnetic run in fifty ended in another state."}}, "run_times": {"relaxation_and_ground_state": ["The learned potential PET-OMat, first guess at the structure, which DFT may not use (16 atoms): 9 s on 4 vCPUs (Intel Xeon).", "r²SCAN+rVV10 single point (16 atoms, 20 k-points, spin-polarised): 14 s on 4 vCPUs (AMD EPYC).", "r²SCAN+rVV10 single point, 9 runs (spin-polarised): from 7 s (16 atoms, 40 k-points, light settings) to 1.7 min (32 atoms, 60 k-points) on 16 vCPUs, summing to 5.3 min.", "r²SCAN+rVV10 relaxation, 2 runs (spin-polarised, 7 steps): 33 s (16 atoms, 40 k-points) and 3.8 min (32 atoms, 24 k-points) on 16 vCPUs (Intel Xeon).", "r²SCAN+rVV10 single point with band energies, 3 runs (16 atoms, 120 k-points, spin-polarised): from 20 s (bands at 19 k-points) to 1.9 min (bands at 72 k-points) on 16 vCPUs, summing to 2.9 min.", "Together these used 3.4 vCPU-hours."]}}